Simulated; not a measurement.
{"formula": "KMgH9C2O10", "space_group": "P-1", "property": "effective masses", "method": {"name": "r²SCAN without spin–orbit coupling or phonons, as the bare bands' conductivity masses, averaged over each edge's carriers at 300 K", "program": "The DFT code and BoltzTraP2 26.3.1"}, "notes": ["A carrier's mass is the harmonic mean over directions.", "The distance to the next band is the least at one k-point, among the states within 0.1 eV of the edge.", "Values are capped at 50 mₑ. A heavier mass is only rough, and the interpolation's noise can make it far too light.", "Coordinates of k are in the reciprocal axes of the conventional cell.", "The remaining notes are on the crystal's structure and ground state.", "The gap in r²SCAN is typically 20 to 30% too narrow, by our tests."], "caution": "Some of these results are doubtful; see the notes after them.", "structure": {"cell": {"a": 5.305, "b": 6.669, "c": 6.985, "alpha": 116.3, "beta": 90.56, "gamma": 107.52}, "sites": [["K", "1a", 0, 0, 0], ["Mg", "1h", 0.5, 0.5, 0.5], ["H", "1c", 0, 0.5, 0], ["H", "2i", 0.0034, 0.6679, 0.4256], ["H", "2i", 0.1948, 0.2061, 0.599], ["H", "2i", 0.3639, 0.7472, 0.8733], ["H", "2i", 0.4244, 0.9176, 0.7608], ["C", "2i", 0.3722, 0.6938, 0.2024], ["O", "2i", 0.1373, 0.2714, 0.5101], ["O", "2i", 0.1983, 0.6723, 0.0525], ["O", "2i", 0.2927, 0.568, 0.2985], ["O", "2i", 0.3919, 0.1596, 0.7563], ["O", "2i", 0.4628, 0.7847, 0.7681]], "relaxed_in": "r²SCAN", "starting_structure": "a calculated one from the Materials Project"}, "values": {"electron_mass_mₑ": 0.6, "electron_masses_by_direction_mₑ": {"at 36° from a": 0.58, "at 45° from the normal to the bc plane": 0.59, "at 29° from the normal to the ab plane": 0.62}, "electron_density_of_states_mass_mₑ": 0.59, "effective_density_of_conduction_states_at_300_K_per_cm3": 1.1e+19, "conduction_bottom_at": "Γ", "distance_to_the_next_conduction_band_eV": 0.95, "hole_mass_mₑ": 23, "hole_masses_by_direction_mₑ": {"at 44° from a": 11, "at 44° from the normal to the bc plane": 33, "at 17° from the normal to the ac plane": "over 50"}, "hole_density_of_states_mass_mₑ": 21, "effective_density_of_valence_states_at_300_K_per_cm3": 2.4e+21, "valence_top_at": "near k = (0.31, 0.37, −0.28)", "distance_to_the_next_valence_band_eV": 0.21}, "ground_state": {"method": "r²SCAN", "program": "dft", "energy_above_hull_meV_per_atom": 1, "magnetic_order": "none"}, "notes_on_the_results": {"notes": ["Holes, whose edge lies at a point near k = (0.31, 0.37, −0.28): 10.7 mₑ at 44° from a, 33.2 at 44° from the normal to the bc plane and 130 at 17° from the normal to the ac plane, with a harmonic mean of 22.9. Their density-of-states mass, with all bands and valleys, is 21.2 mₑ. At the edge's own wavevector, the next band lies 0.40 eV lower. Among the states within 0.1 eV of the edge, that vertical distance falls to about 0.21 eV."], "on_the_method": {"known_error": "We have no test on bands as narrow as its holes', whose masses depend strongly on the functional, and whose real carriers often hop as small polarons, while in our tests the electrons' masses of 12 semiconductors were 8% off HSE06's."}}, "run_times": {"this_property": ["r²SCAN single point with band energies, 5 runs (23 atoms, 60 k-points): from 6 s (bands at 128 k-points) to 17 s (bands at 262 k-points) on 16 vCPUs (AMD EPYC), summing to 51 s.", "r²SCAN single point with band energies (23 atoms, 60 k-points, bands at 1 k-point): 8 s on 4 vCPUs (AMD EPYC).", "BoltzTraP2, band interpolation and Boltzmann transport (23 atoms, 3 bands, 652 irreducible k-points): 8 s on 4 vCPUs (AMD EPYC).", "Together these used 15 vCPU-minutes."]}}